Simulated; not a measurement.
{"formula": "Ba3GaGe3", "space_group": "Imm2", "property": "plasma frequency and Fermi velocity", "method": {"name": "r²SCAN", "program": "The DFT code and BoltzTraP2 26.3.1", "known_error": "In our tests on 28 metals, its plasma frequencies missed the measured ones by 13% in the median and were mostly too high, most of all in the magnets Fe and FeSn, at 1.7 and 2.6 times the measured."}, "notes": ["BoltzTraP2 interpolated the bands from 484 irreducible k-points. The sums over the Fermi surface are at 300 K, without spin–orbit coupling. The plasma frequency is Drude's, unscreened. All electrons are taken to have one mean free path λ, which isn't calculated. Correlations that make electrons heavier are left out."], "structure": {"cell": {"a": 4.294, "b": 5.07, "c": 19.785}, "sites": [["Ba", "2a", 0, 0, 0], ["Ba", "2a", 0, 0, 0.365], ["Ba", "2b", 0, 0.5, 0.6778], ["Ga", "2b", 0, 0.5, 0.2462], ["Ge", "2a", 0, 0, 0.5446], ["Ge", "2a", 0, 0, 0.8149], ["Ge", "2b", 0, 0.5, 0.1187]], "relaxed_in": "r²SCAN", "starting_structure": "a calculated one from the Alexandria database"}, "values": {"plasma_frequency_eV": 2.54, "rms_fermi_velocity_1e5_m_per_s": 4.52, "resistivity_times_mean_free_path_1e-16_ohm_m2": 35.7, "lowest_plasma_frequency_eV": 0.83, "highest_plasma_frequency_eV": 3.81, "resistivity_times_mean_free_path_along_best_axis_1e-16_ohm_m2": 16.1, "resistivity_times_mean_free_path_along_worst_axis_1e-16_ohm_m2": 296}, "ground_state": {"method": "r²SCAN", "program": "dft", "energy_above_hull_meV_per_atom": 12, "magnetic_order": "none"}, "notes_on_the_results": {"notes": ["The plasma frequency is 3.81 eV along a, 2.03 along b and 0.83 along c, with a root mean square of 2.54. On their own k-mesh, these sums have 0.37 states per eV and atom at the Fermi level.", "The resistivity times λ is 16.1 × 10⁻¹⁶ Ω m² along a, 53.2 along b and 296 along c, with a harmonic mean of 35.7."]}, "run_times": {"this_property": ["r²SCAN single point with band energies (7 atoms, 200 k-points, bands at 73 k-points): 29 s on 4 vCPUs (AMD EPYC).", "r²SCAN single point with band energies, 4 runs (7 atoms, 200 k-points): from 14 s (bands at 192 k-points) to 20 s (bands at 484 k-points) on 16 vCPUs (AMD EPYC), summing to 70 s.", "BoltzTraP2, band interpolation and Boltzmann transport, 3 runs (7 atoms, 4 bands): from 3 s (73 irreducible k-points) to 4 s (484 irreducible k-points) on 4 vCPUs (AMD EPYC), summing to 10 s.", "Together these used 21 vCPU-minutes."]}}